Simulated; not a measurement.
{"formula": "EuSnSi3O9", "space_group": "P-6c2", "property": "Bader charges", "method": {"name": "r²SCAN, with Bader's analysis of the density", "program": "our DFT code", "known_error": "In our tests on over 100 crystals, our DFT code's and VASP's mean charges of an element differed by 0.01 e in the median, and by about 0.3 e at most, in perchlorates, where our DFT code's match a calculation with all the electrons."}, "notes": ["Sites are numbered by element in the order of the structure's list, and are given only where an element's atoms differ by 0.05 e or more.", "A Bader charge is not an oxidation state: in a salt it's usually smaller, and in an alloy it also counts how the atoms share the space.", "Our own script averages the atoms' charges, and gives any maximum of the density on a bond between two like atoms of a non-metal or metalloid to those atoms.", "The values leave out spin–orbit coupling.", "The remaining notes are on the crystal's structure and ground state.", "r²SCAN can make the volume of a compound of divalent Eu 5% too small.", "r²SCAN puts europium's filled 4f states too high, so the real gap may be much wider than r²SCAN's.", "With spin–orbit coupling a gap in r²SCAN is usually too narrow, so it needn't be nearer the real one than the gap without.", "r²SCAN can choose the wrong magnetic order, or give one to a crystal that really has none."], "caution": "The crystal's structure or ground state is in some doubt; see the notes after the results.", "structure": {"cell": {"a": 6.609, "c": 9.894}, "sites": [["Eu", "2a", 0, 0, 0], ["Sn", "2c", "1/3", "2/3", 0], ["Si", "6k", 0.4368, 0.0501, 0.25], ["O", "6k", 0.4161, 0.2864, 0.25], ["O", "12l", 0.0872, 0.3956, 0.1133]], "relaxed_in": "r²SCAN", "starting_structure": "a guess, made by putting other elements into another crystal's structure, and relaxing or resizing it with learned potentials"}, "values": {"mean_charges_e": {"Eu": 1.71, "Sn": 2.69, "Si": 3.33, "O": -1.6}, "charges_of_unlike_sites_e": {"O1": -1.7, "O2": -1.55}, "mean_basin_volumes_Å3": {"Eu": 21.1, "Sn": 9.6, "Si": 2.8, "O": 16.2}}, "ground_state": {"method": "r²SCAN", "program": "our DFT code", "energy_above_hull_meV_per_atom": 15, "magnetic_order": "ferromagnetic", "kind_of_order_is_decided_in_this_method": false}, "notes_on_the_results": {"notes": ["The remaining notes are on the crystal's structure and ground state.", "Going by its formulas, the lowest mixture of competing phases holds more trivalent Eu than the crystal does. r²SCAN binds that ion too weakly, and so puts the crystal too low against that mixture.", "The magnetic order is undecided, since the lowest states are too close to rank with confidence."]}, "run_times": {"this_property": ["Our DFT code, r²SCAN single point with Bader charges (28 atoms, 144 k-points, spin-polarised): 51 s on 16 vCPUs (Intel Xeon)."]}}